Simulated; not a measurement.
{"formula": "Sr4RhTaO8", "space_group": "Cmmm", "property": "relaxed structure and formation energy", "method": {"name": "r²SCAN", "program": "dft", "known_error": "On oxides and halides in our tests, it missed measured formation enthalpies by 0.07 eV per atom and volumes by 1% on average. Its competing phases and elements may have used any of our builds. Put on one zero, their energies agreed within 0.13 meV per atom in nine of ten, but about one magnetic run in fifty ended in another state."}, "notes": ["A learned potential took the relaxation's first steps, and DFT finished it. No distortion of lower symmetry was looked for, except any that an order of spins or orbitals brings, so the crystal may be unstable against one.", "The values with spin–orbit coupling rest on a further run, with no atom moved. All the others leave it out.", "The hull is built from a list of measured and predicted phases of these elements, in the same method. Most of those were relaxed by a learned potential and then loosely by DFT, which in a few left the potential's cell as it was.", "In our tests the cohesive energies of 22 transition metals missed by 0.4 eV per atom on average, and a compound carries its elements' errors in proportion.", "A label such as Sr1 counts that element's sites, in the structure's order.", "The formation energy is relative to fcc Sr (ferromagnetic in r²SCAN, unlike the real metal; the moments lower that metal by about 8 meV per Sr atom), fcc Rh, bcc Ta and O₂ molecules.", "Our list of phases has no other structure of this formula, so none was compared.", "In our tests on compounds of Rh, Ir, Pd, Pt or Au with oxygen or a halogen, the gap in r²SCAN was typically 30 to 50% narrower than HSE06's, which may itself be too wide."], "structure": {"cell": {"a": 5.574, "b": 12.697, "c": 5.568}, "sites": [["Sr", "4i", 0, 0.3524, 0], ["Sr", "4j", 0, 0.1453, 0.5], ["Rh", "2a", 0, 0, 0], ["Ta", "2c", 0.5, 0, 0.5], ["O", "4i", 0, 0.1642, 0], ["O", "4j", 0, 0.34, 0.5], ["O", "8o", 0.2529, 0, 0.2539]], "relaxed_in": "r²SCAN", "before_relaxation": {"source": "a guess, made by putting other elements into another crystal's structure, and relaxing or resizing it with learned potentials", "space_group": "Cmmm", "cell": {"a": 5.562, "b": 12.745, "c": 5.556}, "sites": [["Sr", "4i", 0, 0.352, 0], ["Sr", "4j", 0, 0.1453, 0.5], ["Rh", "2a", 0, 0, 0], ["Ta", "2c", 0.5, 0, 0.5], ["O", "4i", 0, 0.1645, 0], ["O", "4j", 0, 0.3407, 0.5], ["O", "8o", 0.2523, 0, 0.2536]]}}, "values": {"formation_energy_eV_per_atom": -2.842, "energy_above_hull_meV_per_atom": 0, "cohesive_energy_eV_per_atom": 5.93, "band_gap_eV": 1.93, "gap_is_direct": false, "least_direct_gap_eV": 2.0, "density_g_per_cm3": 6.42, "volume_Å3_per_atom": 14.07, "magnetic_order": "none", "formation_energy_with_spin_orbit_eV_per_atom": -2.842, "band_gap_with_spin_orbit_eV": 1.92, "least_direct_gap_with_spin_orbit_eV": 1.98, "dimensions_of_bonding": 3, "is_polar": false, "nearest_neighbours_Å": {"Ta–O": 1.94, "Rh–O": 2.0, "Sr–O": 2.39}, "neighbours": {"Sr1": "9 O (1 at 2.39 and 8 at 2.72 to 2.80 Å)", "Sr2": "9 O (1 at 2.47, 4 at 2.70 and 4 at 2.79 Å)", "Rh": "6 O (4 at 2.00 and 2 at 2.09 Å) [RhO₆ octahedron]", "Ta": "6 O (4 at 1.94 and 2 at 2.03 Å) [TaO₆ octahedron]", "O1": "1 Rh at 2.09 Å and 5 Sr (1 at 2.39, 2 at 2.79 and 2 at 2.80 Å)", "O2": "1 Ta at 2.03 Å and 5 Sr (1 at 2.47 and 4 at 2.79 Å)", "O3": "1 Ta at 1.94 Å, 1 Rh at 2.00 Å (Ta–O–Rh 180°) and 4 Sr (2 at 2.70 and 2 at 2.72 Å)"}, "shortest_distances_of_other_pairs_Å": {"Sr–Rh": 3.34, "Sr–Ta": 3.34, "Sr–Sr": 3.69, "Rh–Ta": 3.94}, "lowest_mixture_of_other_formulas": [{"formula": "Sr2RhTaO6", "space_group": "P2_1/c", "share_of_atoms": 0.357, "formation_energy_eV_per_atom": -2.748, "structure_is_from": "our own calculations"}, {"formula": "Sr6Ta2O11", "space_group": "P1", "share_of_atoms": 0.339, "formation_energy_eV_per_atom": -3.219, "structure_is_by_analogy": true}, {"formula": "Sr4RhO6", "space_group": "R-3c", "share_of_atoms": 0.295, "formation_energy_eV_per_atom": -2.512, "structure_is_from": "the Materials Project"}, {"formula": "Rh", "share_of_atoms": 0.009}], "energy_above_that_mixture_meV_per_atom": -28}, "notes_on_the_results": {"notes": ["Through its 9 O, Sr1 shares faces with 5 Sr, 2 Rh and 2 Ta, edges with 4 Sr, and corners with 8 Sr and 1 Rh. Through its 9 O, Sr2 shares faces with 5 Sr, 2 Rh and 2 Ta, edges with 4 Sr, and corners with 8 Sr and 1 Ta. Through its 6 O, Rh shares faces with 8 Sr, and corners with 2 Sr and 4 Ta. Through its 6 O, Ta shares faces with 8 Sr, and corners with 2 Sr and 4 Rh.", "The relaxed crystal is itself among the listed phases, one built by analogy with a form of Sr₄FeTaO₈.", "No moments survive from a start with parallel spins.", "The band gap is indirect, from the zone-boundary point k = (0.5, 0.5, 0.5) to the zone-boundary point k = (0, 1, 0). The least direct gap lies at the zone-boundary point k = (0, 1, 0). Here k is in the reciprocal axes of the conventional cell."]}, "run_times": {"relaxation_and_ground_state": ["The learned potential PET-MAD, first guess at the structure, which DFT may not use (14 atoms): 10 s on 4 vCPUs (AMD EPYC).", "r²SCAN single point, 3 runs (14 atoms): from 7 s (36 k-points) to 18 s (200 k-points) on 4 vCPUs (AMD EPYC), summing to 38 s.", "r²SCAN relaxation (14 atoms, 48 k-points, 5 steps): 14 s on 4 vCPUs (AMD EPYC).", "r²SCAN single point with band energies, 2 runs (14 atoms, 48 k-points): 8 s (bands at 9 k-points) and 16 s (bands at 59 k-points) on 4 vCPUs (AMD EPYC).", "r²SCAN+SOC single point with band energies (14 atoms, 36 k-points, bands at 9 k-points): 10 s on 16 vCPUs (AMD EPYC).", "Together these used 8.4 vCPU-minutes."]}}